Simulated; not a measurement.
{"property": "capture of carriers at a defect's level", "host": "diamond", "formula": "C", "space_group": "Fd-3m", "defect": "Be on a site of C next to O on a site of C", "symbol": "Be_C–O_C", "level": "(+1/0)", "series": ["Capture at the levels of Be_C–O_C in diamond", "Capture at the (+1/0) level of Be_C in diamond, alone and with a neighbouring defect", "Capture at the (+1/0) level of O_C in diamond, alone and with a neighbouring defect"], "method": "Every value is calculated by DFT, and not measured, in our plane-wave PAW DFT code. Each is under its method's name: the screened hybrid HSE06; DD-r²SCAN, which is r²SCAN with a share of 1/ε∞ = 0.173 of unscreened exact exchange; the middle-range hybrid HISS; or plain r²SCAN, whose gap is too narrow. The cell has 216 sites, on r²SCAN's lattice, with a shifted 2×2×2 k-mesh and smooth cutoffs centred on 510 eV (HSE06 and HISS) and 540 eV (DD-r²SCAN and r²SCAN). Each charge's start came from a search of many sites, shapes and spins in r²SCAN and HSE06, on an earlier build. HSE06 relaxed those starts. To find two states that a downhill path joins, one charge's structure is then given the other charge and relaxed. Each method relaxed both states at those spins, and followed each along the line through the minima, with closed shells kept unpolarised. Lower electronic states were searched for at both minima's structures, and not at the other points. The points take a looser SCF tolerance than the default, which moved a test's energy by under 0.2 meV. Where the carrier leaves its orbital on the defect, the difference of the two curves is extended as a straight line. Levels have Kumagai and Oba's correction (Phys. Rev. B 89, 195205), and count from that method's own band edges. Cross-sections follow Alkauskas, Yan and Van de Walle (Phys. Rev. B 90, 075202), on each method's anharmonic curves. All take HSE06's electron–phonon coupling with the bands within 26 meV of the edge, uncorrected for the cell's charge, and a point charge's Sommerfeld factor at HSE06's harmonic mean mass. That analysis is by our own code. There is no spin–orbit coupling, dispersion term, vibrational entropy or narrowing of the gap by vibrations.", "lab_check": {"result": "This kind missed most of the marks that were set before it was compared with measurements. Only its levels passed. The figures are HSE06's, mostly for Si, Ge and GaN, and no gate oxide or silicon nitride was checked.", "levels": "Passed in HSE06 and DD-r²SCAN, and missed in the other two. 55 of 57 were found, and missed by 0.13 eV on average (10% of the gap), and by up to 0.67. DD-r²SCAN's missed by 0.13, HISS's by 0.18 and r²SCAN's by 0.28. Differences within a host missed by 0.14 eV, which is 90% of their mean size, though those over 0.2 eV had the right sign in 93% of pairs. The only three in oxides (Ga₂O₃ and ZnO) were all about 0.4 eV too shallow (34 to 71% of their depth). HSE06's gaps of GaN and AlN are 8% too narrow, and the other hybrids' 5 to 16% too wide. Oxides' gaps may be further off.", "relaxation_energies": "Missed. 20 were too large by 0.17 eV on average (53% of the measured mean), as an offset and not a factor, and the other hybrids' were larger still. In GaN about 0.07 eV of that comes from how the measured ones are defined. Changes within a host were good to 28%, and those over 0.1 eV had the right sign in 96% of pairs. Ten phonon energies were 37% too low, largely as they leave out the ions beyond the cell.", "light": "Missed. All 16 energies were too low, by 0.45 eV on average (17%; DD-r²SCAN's missed by 12% and HISS's by 11%) and by up to 1.3 in ZnO, though changes over 0.2 eV within a host all had the right sign. Ten widths in GaN were within 11% on average, but their order was unreliable.", "cross_sections": "Missed badly. 30 of 44 got a value. The 16 that release under three times their relaxation energy were off by a median factor of 10, and by up to 10⁵. The other 14 were off by a median factor of about 6,000, and by up to 10¹⁰ or more, nearly all too low, as were all 7 at attractive centres.", "barriers": "Missed. The cross-sections' own had a value for only 11, which missed by 0.02 eV on average, or as much as their size. Of the 16 classical barriers on the curves, 8 were under 0.1 eV, and the rest were 0.12 to 2.3 eV. So a high barrier or a small cross-section here doesn't show that the real capture is slow."}, "known_error": "A random sample, of 69 levels of 25 defects, was repeated in HSE06 in a cell about twice as large, at one k-point. In gaps over 2 eV the levels moved by 0.3% of the gap on average, the relaxation energies by 1.5% of their mean and the barriers by 5% of theirs. In narrower gaps those were 1.3%, 7% and 27%, the last mostly in a few cases. Cross-sections typically moved under twofold, but at worst by over 10⁵ (in Ge). By the later, fuller set of those repeats, about one in nine distances between the minima, and one in seven Huang–Rhys factors, moved by 10% or more. Searching 26 crossings in all coordinates changed their barriers by about 20% of their mean, and lowered 5 by over 0.1 eV. In a small cell, VASP's HSE06 repeated 172 sums of the two relaxation energies to 0.3% of their mean in the wider gaps, and to 0.5% in the narrower. In one more it ended in another electronic state, and was 55% higher. A barrier that rests on an extended curve is rough. Searching 61 defects again, with three times the random moves, found a lower state at 7 of their 183 stable charges (4%).", "definitions": "Q is the mass-weighted distance along the straight line from the higher charge's minimum (x = 0) to the lower's (x = 1). A charge's relaxation energy is its energy at the other's structure above its own minimum. Its phonon energy is from the cell's curvature along Q about that minimum, and its Huang–Rhys factor counts the phonons in its relaxation. A barrier on the curves is the least classical energy at which the two states meet, with the carrier at its band's edge. Tunnelling or a crossing off the line can make a real activation energy far lower, and a repulsive centre's field adds to it. Marcus's is (released − λ)²/4λ, for the mean relaxation energy λ, where the two are within twofold. A capture is inverted if it releases more than the final charge's relaxation energy. Light's energies are vertical ones, between the level and that band's edge. They're given where they lie in the gap and both charges keep the carrier on the defect, and don't show that it glows. A width is at half height, for a Gaussian. It takes one vibration along the line for all those in the cell, and so is narrower than they would give wherever soft and stiff ones both take part. A cross-section is for direct capture by many phonons alone, into one final structure, and is the coefficient over √(3kT/m), with the density-of-states mass. It leaves out capture through excited or hydrogen-like states, other vibrations, Auger capture and light, so a real one can be far larger. The carrier is taken to be in its band, though many oxides trap holes by themselves. A host's atom between the sites, with an empty site beside it, has sometimes just swung aside by about 1 Å, with its bonds whole. A small v is a vacancy.", "band_gap_eV": {"HSE06": 5.3, "DD-r²SCAN": 5.59, "HISS": 6.02, "r²SCAN": 4.36}, "level_above_valence_band_eV": {"HSE06": 0.38, "DD-r²SCAN": 0.52, "HISS": 0.59, "r²SCAN": 0.09}, "distance_between_the_minima_u½Å": {"HSE06": 0.46, "DD-r²SCAN": 0.47, "HISS": 0.51, "r²SCAN": 0.4}, "longest_move_of_an_atom_Å": {"HSE06": 0.09, "DD-r²SCAN": 0.09, "HISS": 0.11, "r²SCAN": 0.08}, "states": [{"charge": 1, "net_spin_μB": 1, "structure_in_HSE06": "One O lies on a 4-fold site of C, with 3 C at 1.59 to 1.61 Å and 1 Be at 1.63 Å. One Be lies on a 4-fold site of C, with 1 O at 1.63 Å and 3 C at 1.63 to 1.76 Å. Those two atoms are 1.63 Å apart.", "relaxation_energy_eV": {"HSE06": 0.28, "DD-r²SCAN": 0.3, "HISS": 0.38, "r²SCAN": 0.14}, "phonon_energy_meV": {"HSE06": 104, "DD-r²SCAN": 104, "HISS": 108, "r²SCAN": 100}, "Huang_Rhys_factor": {"HSE06": 2.7, "DD-r²SCAN": 2.8, "HISS": 3.5, "r²SCAN": 1.4}}, {"charge": 0, "net_spin_μB": 0, "structure_in_HSE06": "One O lies on a 4-fold site of C, with 3 C at 1.58 Å and 1 Be at 1.70 Å. One Be lies on a 4-fold site of C, with 3 C at 1.63 Å and 1 O at 1.70 Å. Those two atoms are 1.70 Å apart.", "relaxation_energy_eV": {"HSE06": 0.34, "DD-r²SCAN": 0.36, "HISS": 0.45, "r²SCAN": 0.25}, "phonon_energy_meV": {"HSE06": 121, "DD-r²SCAN": 123, "HISS": 128, "r²SCAN": 117}, "Huang_Rhys_factor": {"HSE06": 2.8, "DD-r²SCAN": 2.9, "HISS": 3.5, "r²SCAN": 2.1}}], "electron_capture": {"reaction": "Be_C–O_C(+1) + e⁻ → Be_C–O_C(0)", "centre": "attractive", "energy_released_eV": {"HSE06": 4.91, "DD-r²SCAN": 5.06, "HISS": 5.43, "r²SCAN": 4.27}, "barrier_rests_on_an_extended_curve_in": "HSE06, DD-r²SCAN and r²SCAN", "barrier_on_the_curves_eV": {"HSE06": "over 2.5", "DD-r²SCAN": "over 2.5", "HISS": "over 2.5", "r²SCAN": "over 2.5"}, "Marcus's_barrier_eV": {"HSE06": "over 2.5", "DD-r²SCAN": "over 2.5", "HISS": "over 2.5", "r²SCAN": "over 2.5"}, "emitted_light_eV": {"HSE06": 4.57, "DD-r²SCAN": 4.7, "HISS": 4.98, "r²SCAN": 4.02}, "its_width_at_0_K_eV": {"HSE06": 0.48, "DD-r²SCAN": 0.5, "HISS": 0.55, "r²SCAN": 0.41}, "absorbed_light_that_frees_the_carrier_eV": {"HSE06": 5.2, "DD-r²SCAN": 5.36, "HISS": 5.81}, "doubts_on_the_cross_section": "In HSE06 the capture releases over three times its relaxation energy, where one vibration gives far too little, and other routes usually take over. The coupling is that of one of several orbitals of nearly the same energy, so the carrier's own may differ. An attractive centre often captures much faster through its hydrogen-like states.", "direct_multiphonon_cross_section_at_300_K_cm²": {"HSE06": "under 1e-24", "DD-r²SCAN": "under 1e-24", "HISS": "under 1e-24", "r²SCAN": "under 1e-24"}, "in_HSE06": {"coupling_eV_per_u½Å": 0.032, "coupling_taken_at": "Be_C–O_C(0)", "Sommerfeld_factor_at_300_K": 17.0}}, "hole_capture": {"reaction": "Be_C–O_C(0) + h⁺ → Be_C–O_C(+1)", "centre": "neutral", "energy_released_eV": {"HSE06": 0.38, "DD-r²SCAN": 0.52, "HISS": 0.59, "r²SCAN": 0.09}, "barrier_rests_on_an_extended_curve_in": "HSE06, DD-r²SCAN and HISS", "barrier_on_the_curves_eV": {"HSE06": 0.01, "DD-r²SCAN": 0.06, "HISS": 0.04, "r²SCAN": 0.01}, "Marcus's_barrier_eV": {"HSE06": 0.0, "DD-r²SCAN": 0.03, "HISS": 0.02, "r²SCAN": 0.01}, "emitted_light_eV": {"HSE06": 0.1, "DD-r²SCAN": 0.23, "HISS": 0.21}, "absorbed_light_that_frees_the_carrier_eV": {"HSE06": 0.72, "DD-r²SCAN": 0.89, "HISS": 1.04, "r²SCAN": 0.34}, "direct_multiphonon_cross_section_at_300_K_cm²": {"HSE06": 2.7e-14, "DD-r²SCAN": 2e-14, "HISS": 2.2e-14, "r²SCAN": 2.6e-14}, "its_range_among_the_hybrids_in_decades": 0.1, "in_HSE06": {"coupling_eV_per_u½Å": 0.27, "coupling_taken_at": "Be_C–O_C(+1)", "Sommerfeld_factor_at_300_K": 1.0, "coefficient_at_300_K_cm³_per_s": 4e-07, "cross_section_cm²": {"150 K": 3.8e-14, "450 K": 2.2e-14}, "its_activation_energy_near_300_K_eV": -0.01}}, "agreement_between_methods": {"the_level_lies": {"in the gap's lower half": "HSE06, DD-r²SCAN, HISS and r²SCAN"}, "the_lower_barrier_on_the_curves_is": {"the hole's": "HSE06, DD-r²SCAN, HISS and r²SCAN"}, "the_electron's_capture_is": {"inverted": "HSE06, DD-r²SCAN, HISS and r²SCAN"}, "the_hole's_capture_is": {"inverted": "HSE06, DD-r²SCAN and HISS", "not inverted": "r²SCAN"}, "range_of_λ_among_the_hybrids_as_percent_of_its_mean": 29}, "atoms_in_HSE06": {"orbital_that_takes_the_carrier": "By Löwdin's projections at x = 0.5 and one k-point, which can make like atoms differ, it has 37% on C6 (mostly p), 8% on C5 (mostly p) and 8% on C4 (mostly p), and 12% on the half of the atoms that is furthest from the defect.", "bonds_and_near_distances_that_change_most_Å_from_+1_to_0": ["C6–Be1 1.761 → 1.633", "O1–Be1 1.632 → 1.699", "C3–O1 1.613 → 1.579", "C10–C7 1.556 → 1.530", "C8–C11 1.556 → 1.530", "C9–C6 1.497 → 1.521"], "columns": "atom | place at x = 0, in Å from the defect's middle | move to x = 1, in Å | moments at x = 0 and 1, in μB", "nearest_atoms": ["O1 | -0.46 0.46 -0.50 | -0.01 0.01 0.01 | 0.01 0.00", "Be1 | 0.46 -0.46 0.50 | 0.07 -0.06 -0.01 | 0.08 0.00", "C1 | -1.34 -0.54 -1.37 | 0.01 0.00 0.01 | 0.00 0.00", "C2 | 0.54 1.34 -1.37 | 0.00 -0.01 0.01 | 0.00 0.00", "C3 | -1.34 1.34 0.51 | 0.02 -0.02 -0.01 | 0.00 0.00", "C4 | -0.46 -1.47 1.39 | -0.01 0.03 0.01 | 0.07 0.00", "C5 | 1.47 0.46 1.39 | -0.03 0.01 0.01 | 0.07 0.00", "C6 | 1.48 -1.48 -0.50 | -0.04 0.04 0.01 | 0.31 0.00", "C7 | 0.50 -2.29 -1.31 | 0.02 -0.01 -0.02 | 0.03 0.00", "C8 | 2.29 -0.50 -1.31 | 0.01 -0.02 -0.02 | 0.03 0.00", "C9 | 2.29 -2.29 0.47 | 0.00 0.00 -0.02 | 0.02 0.00", "C10 | 1.39 -3.18 -2.21 | -0.01 0.00 -0.01 | 0.03 0.00", "C11 | 3.18 -1.39 -2.21 | 0.00 0.01 -0.01 | 0.03 0.00"]}, "curves_in_HSE06": {"columns": "x | Q in u½Å | the cell's energy in eV above its own minimum, of Be_C–O_C(+1) | of Be_C–O_C(0). Brackets mark a point that the curve leaves out, as one charge's electrons are changing their state there or before it, and a dash one that wasn't obtained.", "points": ["-3.30 | -1.52 | 2.583 | (4.908)", "-2.37 | -1.09 | 1.384 | 3.238", "-1.51 | -0.70 | 0.587 | 1.917", "-0.71 | -0.33 | 0.134 | 0.944", "0.00 | 0.00 | 0.000 | 0.341", "0.25 | 0.11 | 0.017 | 0.196", "0.50 | 0.23 | 0.070 | 0.089", "0.75 | 0.34 | 0.158 | 0.023", "1.00 | 0.46 | 0.282 | 0.000", "1.63 | 0.75 | (0.383) | 0.152", "2.23 | 1.02 | – | 0.620", "2.81 | 1.29 | – | 1.421", "3.40 | 1.56 | – | 2.623"]}, "host_crystal": {"primitive_cell_Å": ["0.0000 1.7799 -1.7799", "-1.7799 -1.7799 0.0000", "0.0000 1.7799 1.7799"], "supercell_matrix": [[-3, 0, 3], [-3, 0, -3], [-3, -6, -3]], "nearest_image_Å": 10.7, "means_over_directions_in_r²SCAN": {"optical_permittivity": 5.78, "static_permittivity": 5.78}, "masses_of_one_band_and_valley_in_HSE06": {"electron": {"density_of_states": 0.48, "harmonic_mean": 0.37}, "hole": {"density_of_states": 0.61, "harmonic_mean": 0.33}}}, "run_times": ["HSE06 relaxation and search for lower electronic states in our DFT code, 3 runs (216 atoms): 28 to 40 s each on one H100.", "HSE06 in our DFT code: both charges' relaxations, the points of both curves, and the searches for lower electronic states (216 atoms): 244 s on one H100.", "HSE06 relaxation of the perfect supercell, and band edges in the primitive cell, in our DFT code (216 atoms): 13 s on one H100.", "HSE06 electron–phonon couplings with the band edges in our DFT code (216 atoms): 159 s on one H100.", "DD-r²SCAN in our DFT code: both charges' relaxations, the points of both curves, and the searches for lower electronic states (216 atoms): 319 s on one H100.", "DD-r²SCAN relaxation of the perfect supercell, and band edges in the primitive cell, in our DFT code (216 atoms): 15 s on one H100.", "HISS in our DFT code: both charges' relaxations, the points of both curves, and the searches for lower electronic states (216 atoms): 339 s on one H100.", "HISS relaxation of the perfect supercell, and band edges in the primitive cell, in our DFT code (216 atoms): 24 s on one H100.", "r²SCAN in our DFT code: both charges' relaxations, the points of both curves, and the searches for lower electronic states (216 atoms): 1,500 s on 32 vCPUs (AMD EPYC 9755).", "r²SCAN relaxation of the perfect supercell, and band edges in the primitive cell, in our DFT code (216 atoms): 38 s on 32 vCPUs (Intel Xeon)."]}